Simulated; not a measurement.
{"formula": "PdTe", "space_group": "R3m", "property": "optical response and colour of a metal", "method": {"name": "r²SCAN", "program": "dft", "known_error": "In our tests on 21 metals, its reflectance near 633 nm missed the measured one by 4 percentage points in the median, but by 19 to 28 in copper, TiN and AuAl₂, and in an earlier test by 38 in VN."}, "notes": ["The spectrum is that of independent particles, without local fields or spin–orbit coupling. The free electrons' damping isn't calculated, but taken as 0.1 eV. The transitions between bands are smeared by 0.1 eV, and their lifetimes, which would smooth peaks and dips, are left out.", "A reflectance is a flat surface's at normal incidence, and the colour is that of its mirror reflection in daylight. They and ε are means over polarisations. The film is free-standing and has that mean ε, and the sunlight is AM1.5G. The sphere is far smaller than the wavelength, and a value for a range is a mean over photon energy.", "The lowest plasmon is taken as the first energy at which ε₁ rises through zero with an ε₂ under 2, or under 5 if that zero is sharp. The strongest peak of energy loss can lie far higher."], "values": {"unscreened_plasma_energy_of_free_electrons_eV": 3.75, "least_unscreened_plasma_energy_over_polarisations_eV": 2.59, "polarisation_of_plasmon_and_onset": "along c", "lowest_plasmon_eV": 6.97, "interband_onset_eV": null, "reflectance_percent": {"450 nm": 59, "550 nm": 60, "633 nm": 60, "650 nm": 60}, "permittivity_at_633_nm": {"ε1": -4.8, "ε2": 20}, "interband_ε2": {"0.5 eV": 59, "0.75 eV": 36, "1 eV": 33, "1.25 eV": 29, "1.5 eV": 28, "2 eV": 20, "3 eV": 6.7, "5 eV": 6.8}, "plasmonic_quality_−ε1/ε2_at_633_nm": 0.24, "colour_CIELAB": {"L*": 82, "a*": -2, "b*": 2, "C*": 3}, "sunlight_absorbed_by_an_opaque_piece_percent": 39, "daylight_through_a_10_nm_film_percent": 25, "width_of_hyperbolic_range_eV": 0.0, "absorption_of_a_small_sphere_in_water_um2_per_um3": {"400 to 700 nm": 23, "700 to 1350 nm": 4.6}, "mean_interband_ε2_from_800_to_2500_nm": 35}, "structure": {"cell": {"a": 11.194, "c": 3.769}, "sites": [["Pd", "9b", 0.0848, 0.9152, 0], ["Te", "9b", 0.2202, 0.7798, 0.154]], "relaxed_in": "r²SCAN", "starting_structure": "a calculated one from the Open Quantum Materials Database"}, "ground_state": {"method": "r²SCAN", "program": "dft", "energy_above_hull_meV_per_atom": 5, "magnetic_order": "none"}, "notes_on_the_results": {"notes": ["The free electrons' plasma energy is 3.75 eV (2.6 across c and 5.4 along c). The plasmon is given for light polarised along c, where the crystal conducts best. That polarisation's ε₁ first rises through zero at 3.97 eV, but with an ε₂ of 5.2 that is too damped to count as a plasmon. The lowest zero that is sharp, or has little loss, is the plasmon at 6.97 eV. By axis, the lowest plasmons are: none under 8 eV (a zero at 0.76 eV is too damped) across c and 6.97 eV (a zero at 3.97 eV is too damped) along c.", "For light polarised along c, the ε₂ of the transitions between bands is already over 1 at 0.3 eV, the lowest energy that is looked at, so no onset is given. A clear window, in which it stays under 1 just above the plasmon, is looked for only where the plasmon lies under 5 eV.", "At 633 nm, depending on the polarisation, it reflects 57% across c and 64% along c, a contrast of 7 points.", "Between 0.5 and 5 eV, a small sphere of it in water absorbs with its most prominent peak at 3.36 eV, where its cross-section for each volume is 52 μm² per μm³ and ε is −2.6 + 5.6i for the polarisation that absorbs most. The sphere's plasmon needs ε₁ near −3.5 and a small ε₂.", "From 0.77 eV to 1.69 eV, ε₁ is negative for one polarisation and positive for another, and that is the widest of several such stretches. But to count as hyperbolic it has to be larger in size than ε₂ in both, and no such range is 0.05 eV wide. Within that stretch it comes nearest at 0.96 eV, where ε is 9.4 + 31i across c and −22 + 41i along c."]}, "run_times": {"this_property": ["r²SCAN single point with independent-particle optics (6 atoms, 540 k-points, 54 empty bands): 29 min on 16 vCPUs (AMD EPYC)."]}}